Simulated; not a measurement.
{"formula": "C9H13N3OSSn", "space_group": "P2_1", "property": "Bader charges", "method": {"name": "r²SCAN+rVV10, with Bader's analysis of the density", "program": "our DFT code", "known_error": "In our tests on over 100 crystals, our DFT code's and VASP's mean charges of an element differed by 0.01 e in the median, and by about 0.3 e at most, in perchlorates, where our DFT code's match a calculation with all the electrons."}, "notes": ["Sites are numbered by element in the order of the structure's list, and are given only where an element's atoms differ by 0.05 e or more.", "A Bader charge is not an oxidation state: in a salt it's usually smaller, and in an alloy it also counts how the atoms share the space.", "Our own script averages the atoms' charges, and gives any maximum of the density on a bond between two like atoms of a non-metal or metalloid to those atoms.", "The values leave out spin–orbit coupling.", "The remaining notes are on the crystal's structure and ground state.", "The gap in r²SCAN+rVV10 is typically 20 to 30% too narrow, by our tests."], "caution": "The crystal's structure or ground state is in some doubt; see the notes after the results.", "structure": {"cell": {"a": 8.119, "b": 7.127, "c": 10.765, "beta": 98.58}, "sites": [["N", "2a", 0.0177, 0.0359, 0.4395], ["N", "2a", 0.0622, 0.5, 0.8846], ["N", "2a", 0.3567, 0.0307, 0.2787], ["H", "2a", 0.0178, 0.4601, 0.1869], ["H", "2a", 0.161, 0.6284, 0.3547], ["H", "2a", 0.1795, 0.2548, 0.7089], ["H", "2a", 0.1839, 0.8704, 0.6525], ["H", "2a", 0.3128, 0.1631, 0.6059], ["H", "2a", 0.381, 0.6274, 0.3576], ["H", "2a", 0.3377, 0.4145, 0.1432], ["H", "2a", 0.4015, 0.863, 0.7078], ["H", "2a", 0.2695, 0.4118, 0.3508], ["H", "2a", 0.3647, 0.3904, -0.0165], ["H", "2a", 0.361, 0.6155, 0.051], ["H", "2a", 0.3991, 0.264, 0.7531], ["H", "2a", 0.2599, 0.7375, 0.7898], ["Sn", "2a", 0.3091, 0.5395, 0.5882], ["C", "2a", 0.0025, 0.4756, 0.0861], ["C", "2a", 0.1009, 0.0065, 0.1343], ["C", "2a", 0.0992, 0.0316, 0.3601], ["C", "2a", 0.1229, 0.4826, 0.0096], ["C", "2a", 0.1942, 0.0246, 0.2591], ["C", "2a", 0.2764, 0.5542, 0.3882], ["C", "2a", 0.2979, 0.2717, 0.6743], ["C", "2a", 0.3068, 0.4747, 0.0497], ["C", "2a", 0.2856, 0.7837, 0.6982], ["O", "2a", 0.4236, 1.0441, 0.3981], ["S", "2a", 0.1925, -0.0087, 0.9997]], "relaxed_in": "r²SCAN+rVV10", "starting_structure": "a measured one from the Crystallography Open Database"}, "values": {"mean_charges_e": {"N": -1.02, "H": 0.04, "Sn": 1.8, "C": 0.13, "O": -0.72, "S": 0.3}, "charges_of_unlike_sites_e": {"N1": -1.32, "N2": -1.25, "N3": -0.49, "H1": 0.11, "H2": 0.03, "H3": 0.04, "H4": 0.04, "H5": 0.05, "H6": 0.04, "H7": 0.03, "H8": 0.03, "H9": 0.02, "H10": 0.04, "H11": 0.03, "H12": 0.03, "H13": 0.05, "C1": -0.26, "C2": 0.5, "C3": 0.98, "C4": 0.52, "C5": 0.75, "C6": -0.44, "C7": -0.45, "C8": 0.0, "C9": -0.45}, "mean_basin_volumes_Å3": {"N": 17.3, "H": 7.2, "Sn": 16.7, "C": 11.0, "O": 15.9, "S": 26.5}}, "ground_state": {"method": "r²SCAN+rVV10", "program": "our DFT code", "energy_above_hull_meV_per_atom": 319, "magnetic_order": "none"}, "notes_on_the_results": {"notes": ["The remaining notes are on the crystal's structure and ground state.", "The crystal's relaxation moved far from the starting structure.", "Its volume ends 7% smaller than in the measured structure from which it began. The calculation leaves out thermal and zero-point expansion."]}, "run_times": {"this_property": ["Our DFT code, r²SCAN+rVV10 single point with Bader charges (56 atoms, 72 k-points): 39 s on 16 vCPUs (AMD EPYC)."]}}